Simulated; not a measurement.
{"defect": "a vacancy of N", "passivant": "F", "place": "6.0 Å into the GaN from interface 2, the N face, (000-1), of GaN under Si₃N₄", "stack": "Si₃N₄ on the polar faces of GaN", "series": ["the passivants of one N vacancy (at N71, a vacancy of N) in a stack of Si₃N₄ on the polar faces of GaN, by the passivant", "F at the N vacancy of GaN in a stack of Si₃N₄ on the polar faces of GaN, by its depth at interface 1, the Ga face, (0001), of GaN under Si₃N₄"], "model": "The clean cell has 292 atoms and is 11.5 × 11.5 Å in the plane. It repeats 12 Å of GaN and 11 Å of amorphous Si₃N₄, with no vacuum. In the plane the GaN has r²SCAN's lattice constant (a = 3.184 Å). The film is one small network of about 3.0 g/cm³, which stands in for the glass. 10% of its atoms are H, which its band edges and permittivity leave out. Interface 1 has 13 Ga–N bonds to the film. Interface 2 has seven N–Si bonds to the film, with three threefold N atoms left unbonded to it. Both faces' bonding was chosen by counting electrons, to fill every bond and to offset the crystal's polarisation. In r²SCAN the highest filled level, which lies mostly on N in the film, is 0.4 eV over the channel's valence edge. The cell has one twofold N atom, five fourfold N atoms and one fivefold Si atom. The cell is one of 48 networks that were annealed by switching bonds under a model of springs, with 21 H atoms on chosen sorts of site. The learned potential PET-MAD relaxed the lowest, and r²SCAN chose among eight for a low energy, a clean gap, a small field in the channel and a usual density. The cell was aged until 47 anneals and pushes with PET-MAD proposed nothing that r²SCAN put 0.01 eV lower. r²SCAN then relaxed its atoms and its period. A real interface has many local structures, and this is only one.", "method": "Plane-wave PAW DFT in our DFT code, with waves that fade out about a cutoff of 510 eV and end at 561, the one k-point (¼, ¼, ¼) and 0.01 eV of Gaussian smearing. The meta-GGA r²SCAN and the screened hybrid HSE06 each relaxed all the atoms, at a fixed lattice. The learned potential PET-MAD, which knows no charge, relaxed 86 starts of the bare defect and 44 with the passivant, and proposed their forms. Rough neutral single points, and then the relaxed states' orbitals, suggested which charges could be stable with the Fermi level between about 0.0 and 3.5 eV on HSE06's scale below. No charge past ±4 was tried, nor past ±2 in a cell that differs from the clean one only by an O atom or an added H. r²SCAN relaxed the likeliest forms, and any that were built by rule, with the charge +3, +2, +1, 0, −1, −2, −3 or −4 when bare and +2, +1 or 0 with the passivant. In each charge that the bare defect or the passivated one held, it also relaxed any new form among the lowest two that another learned potential found from those forms and 32 or more distortions. For the bare and the passivated defect that search had two rounds, whose starts and forms are counted together, repeats included. The second had more and other distortions, and handed up to twice as many forms to r²SCAN. HSE06 relaxed the lowest of them, and further starts. Each charge's lowest state was then solved again with a free spin and a search for lower electronic states. A charge counts only if it stays at the defect, and its periodic images are removed by this study's own solution of Komsa and Pasquarello's model for layered dielectrics. The single points are only of the charges that HSE06 holds. So small a cell can't show a shallow level. A layer's band edges are calculated apart, in the same functional on a k-mesh, and lined up by the potential at its inner atoms. They are the bulk material's, and lack a thin layer's confinement, though a monolayer's are those of the lone sheet. A crystal's have r²SCAN's shift from spin–orbit coupling, which nothing else has, and a glass's lie in the tails of its bands. No energy has vibrations or temperature.", "known_errors": "Against 10 measured activation energies of H₂'s reaction with dangling bonds and of the H's loss, with zero-point terms, HSE06 was 0.35 eV off on average (16% of their size). That missed our marks, but beat predicting no change between like cases. The others' mean misses were: HISS 0.36 eV (17%), r²SCAN 0.39 eV (18%). At the Si and Ge of a channel, its barriers counted from H₂ in the gas were on average 0.33 eV too low (21%), and its energies to free an H atom 0.48 eV too high (18%). Some of the measured barriers count from H₂ dissolved in the oxide, which could move that first error by 0.1 eV (6%) either way. Those are all in Si, SiGe, SiC or SiO₂, and no other material's, passivant's or step's energy was checked. r²SCAN's anharmonic X–H stretches were on average 2.6% from 12 measured ones, some of them on free surfaces. That failed our check, as it did no better between like cases than predicting no change. Against 10 measured levels of dangling bonds at Si and SiC under SiO₂, HSE06 was 0.58 eV off on average (28% of the gap). That failed our check, as it did no better between like cases than predicting no change. On Si its +1/0 levels were on average 0.31 eV too low (28%), and its 0/−1 levels 0.13 eV too high (12%). On SiC those of a C adatom over a second-layer C, which may not be the measured centre, were 2.01 eV too high (62%). On the hollow site, which was tried afterwards, its +1/0 level was 0.43 eV too low (13%), and its 0/−1 level 0.92 eV too high (28%). Against 46 measured levels of main-group defects in bulk crystals, placed in the middle of such stacks' channels, HSE06 gave a value for 43, and was 0.13 eV off on average (7% of the gap). That missed our marks, but beat predicting no change between like cases. Against 24 measured levels of transition metals placed likewise, HSE06 was 0.18 eV off on average (13% of the gap). That passed our check. Against 9 measured levels in insulators, which are less surely assigned, HSE06 gave a value for 7, and was 0.54 eV off on average (8% of the insulator's calculated gap), mostly too low. That missed our marks, but beat predicting no change between like cases. Against 36 measured valence offsets at insulators, HSE06 was 0.73 eV off on average (36% of their size), mostly too low. That missed our marks, but beat predicting no change between like cases. HSE06's isotropic hyperfine couplings were a median of 22% from 9 measured ones. That missed our marks, but beat predicting no change between like cases. This stack's HSE06 barrier for holes from amorphous Si₃N₄ into GaN, at its (0001) face, is 0.10 eV (23%) over the median of 4 laboratories' measurements, which span 1.6 eV. This stack's HSE06 barrier for holes from GaN into amorphous Si₃N₄, at its (000-1) face, is 0.51 eV (11% of the latter layer's calculated gap) under the median of 2 laboratories' measurements. At the nitride's K centre (a dangling bond on Si with three N behind it), HSE06 had the neutral's spin on that Si, as measured, at 6 of 6 sites, and the measured negative U at 2 of 6 sites (with no value at 1). The mean of its two levels was 1.22 eV too low (27% of the gap). This is no independent check. A 4×4 k-mesh moved r²SCAN's formation energies of seven defects by up to 0.03 eV (about 1%) in a stack on Si that is 12 Å wide, and a Si vacancy's by 0.18 eV (about 5%) in one of 11 Å. The search for forms had one round unless the method says two, and it can miss a lower one, above all in a glass. After one round, a harder search put some charge over 0.1 eV lower in r²SCAN in 18 of 70 random defects, by 0.55 eV on average (19% of those formation energies) and up to 1.3. After two, a third round did so in 8 of 50 others, by 0.47 eV on average (23% of those formation energies) and up to 1.0. A state with fewer than two unpaired electrons had our DFT code's light search for lower electronic states, and its standard one lowered none of 180 such states. In 139 defects, VASP's r²SCAN levels on the same structures differed by 0.02 eV on average (0.8% of the first layer's HSE06 gap). In 73 cases drawn at random, a wider search from another seed found a passivated form over 0.1 eV lower in r²SCAN for 21, by up to 3.44 eV (74% of its binding energy). In 69 cases, VASP's r²SCAN binding energy on the same structures differed by 0.03 eV on average (0.5%).", "notes": ["The lone interstitial: In HSE06's charge +1 it brings the new bonds N5–Ga50, Ga50–F293 and N65–F293. In HSE06's charge −1 it brings the new bonds Ga50–F293, Ga51–F293 and Ga56–F293.", "In HSE06 the valence band of amorphous Si₃N₄ reaches into the gap of GaN, to 0.24 eV, so a level or a Fermi level under that lies in that band."], "conventions": "Edges, levels and orbitals count from each functional's own valence edge of GaN, where that layer comes nearest to the bare defect, though a lone interstitial inside that layer counts from the edge at its own place. A built-in field makes that edge vary with depth, which moves any energy that changes the charge. A binding energy is what it takes to remove the passivant, and a reaction energy is negative where passivation gives energy off. An energy at an edge or at mid-gap has the Fermi level there in GaN, and each defect in its lowest held charge. Atoms keep their numbers in the clean stack, added ones follow those, and z runs across the layers. Each near atom is at its periodic image nearest the defect, so a bond may cross the cell's edge. An IAO charge is an atom's charge in our DFT code's intrinsic atomic orbitals.", "band_edges_eV": {"HSE06": {"GaN": {"valence": 0.0, "conduction": 3.21}, "amorphous Si₃N₄": {"valence": 0.24, "conduction": 4.69}}, "HISS": {"GaN": {"valence": 0.0, "conduction": 4.06}, "amorphous Si₃N₄": {"valence": 0.18, "conduction": 5.46}}, "TASK": {"GaN": {"valence": 0.0, "conduction": 3.11}, "amorphous Si₃N₄": {"valence": 0.31, "conduction": 4.82}}, "r²SCAN": {"GaN": {"valence": 0.0, "conduction": 2.36}, "amorphous Si₃N₄": {"valence": 0.34, "conduction": 3.9}}, "G₀W₀ from HSE06, in the bulk crystal, on HSE06's scale, with no like correction to the defect's levels": {"known_error": "G₀W₀'s edges aren't shown to be better than the hybrids'. It has no vertex terms or vibrations, its gap of Si is 1.41 eV, or 26% over the 1.12 measured at room temperature, and a start from r²SCAN made seven crystals' gaps 6 to 15% narrower.", "GaN": {"valence": -0.8, "conduction": 3.11}}}, "binding_energy_eV": {"against a free F atom": {"with both in charge +2": {"HSE06": 6.19, "HISS": 6.49}, "with both in charge +1": {"HSE06": 3.61, "HISS": 3.84, "r²SCAN": 3.94}, "with both in charge 0": {"HSE06": 4.37, "HISS": 4.66, "r²SCAN": 4.6}, "at the valence edge": {"HSE06": 5.84, "HISS": 5.75, "r²SCAN": 6.22}, "at mid-gap": {"HSE06": 4.88, "HISS": 5.16, "r²SCAN": 5.04}, "at the conduction edge": {"HSE06": 4.35, "HISS": 4.29, "r²SCAN": 4.54}}, "against interstitial F, as found at one place 4.9 Å into the GaN": {"at the valence edge, where HSE06 gives that the charge +1": {"HSE06": 4.97, "r²SCAN": 5.71}, "at mid-gap, where HSE06 gives that the charge −1": {"HSE06": 4.62, "r²SCAN": 4.26}, "at the conduction edge, where HSE06 gives that the charge −1": {"HSE06": 2.48, "r²SCAN": 2.58}}}, "reaction_energy_at_mid-gap_eV": {"exchanging atoms with F₂ molecules": {"HSE06": -4.11, "HISS": -4.51, "r²SCAN": -4.18}, "from HF, giving off 1/2 H₂": {"HSE06": -1.2, "HISS": -1.47, "r²SCAN": -1.36}}, "effect on the gap of GaN": {"bare, it has a deep level in the gap; with the passivant, it has a deep level in the gap": ["HSE06", "HISS", "TASK"], "bare, it has the charge +1 across the gap, as a fixed charge or an ionised donor; with the passivant, it has a deep level in the gap": ["r²SCAN"]}, "lowest_held_charges_as_the_Fermi_level_rises_through_that_gap": {"bare": {"HSE06": ["+3", "+1", "0", "−1"], "HISS": ["+3", "+1", "0", "−1"], "TASK": ["+1", "0", "−1"], "r²SCAN": ["+1"]}, "passivated": {"HSE06": ["+2", "0"], "HISS": ["+2", "0"], "TASK": ["+2", "0"], "r²SCAN": ["+2", "0"]}}, "charge_transition_levels_eV": {"bare": {"+3/+2, which are never the lowest together in HSE06": {"HSE06": 0.34, "HISS": 0.73, "TASK": -0.14}, "+3/+1": {"HSE06": 0.32, "HISS": 0.72, "TASK": -0.2}, "+2/+1, which are never the lowest together in HSE06": {"HSE06": 0.3, "HISS": 0.7, "TASK": -0.25}, "+1/0": {"HSE06": 3.09, "HISS": 3.59, "TASK": 2.66, "r²SCAN": 2.42}, "0/−1": {"HSE06": 3.19, "HISS": 3.69, "TASK": 2.74, "r²SCAN": 2.6}}, "passivated": {"+2/+1, which are never the lowest together in HSE06": {"HSE06": 2.88, "HISS": 3.35, "TASK": 2.69, "r²SCAN": 2.28}, "+2/0": {"HSE06": 2.6, "HISS": 3.06, "TASK": 2.32, "r²SCAN": 2.02}, "+1/0, which are never the lowest together in HSE06": {"HSE06": 2.32, "HISS": 2.77, "TASK": 1.95, "r²SCAN": 1.76}}}, "agreement_of_the_functionals": {"spread_of_the_binding_energy_at_mid-gap": "0.28 eV, or 6% of HSE06's binding energy", "all_give_the_reaction_with_the_elements_one_sign": true}, "bare_at_mid-gap_in_HSE06": [{"charge": "+1", "net_spin_moment_mu_B": 0, "atoms": [{"atom": "Ga56", "bonds_angstrom": {"N38": 1.926, "N42": 1.936, "N39": 1.942}, "bond_angles_degrees": [109.2, 109.2, 109.2], "iao_charge": 0.66, "iao_charge_in_the_clean_stack": 0.85}, {"atom": "Ga87", "bonds_angstrom": {"N74": 1.922, "N102": 1.923, "N73": 1.93}, "bond_angles_degrees": [109.6, 109.6, 112.2], "iao_charge": 0.71, "iao_charge_in_the_clean_stack": 0.86}, {"atom": "Ga84", "bonds_angstrom": {"N99": 1.917, "N66": 1.918, "N72": 1.919}, "bond_angles_degrees": [110.0, 110.1, 112.0], "iao_charge": 0.71, "iao_charge_in_the_clean_stack": 0.86}, {"atom": "Ga83", "bonds_angstrom": {"N65": 1.917, "N68": 1.919, "N98": 1.923}, "bond_angles_degrees": [110.0, 111.1, 112.6], "iao_charge": 0.72, "iao_charge_in_the_clean_stack": 0.86}], "distances_across_the_defect_angstrom": {"Ga56–Ga87": 3.1, "Ga56–Ga83": 3.13, "Ga56–Ga84": 3.13, "Ga87–Ga84": 3.27, "Ga84–Ga83": 3.28, "Ga87–Ga83": 3.3}, "largest_move_of_a_host_atom_angstrom": {"within 5 Å": 0.05, "beyond": 0.04}, "localised_orbitals": [{"eV": -0.32, "spin": "both", "filling": 1.0, "share_on_the_near_atoms": 0.46, "largest_shares": {"Ga56": 0.08, "Ga87": 0.06, "Ga84": 0.06, "Ga83": 0.06}}, {"eV": 3.49, "spin": "both", "filling": 0.0, "share_on_the_near_atoms": 0.56, "largest_shares": {"Ga87": 0.15, "Ga83": 0.12, "Ga56": 0.04, "N74": 0.04}}, {"eV": 3.68, "spin": "both", "filling": 0.0, "share_on_the_near_atoms": 0.77, "largest_shares": {"Ga84": 0.22, "Ga83": 0.12, "Ga87": 0.09, "Ga56": 0.06}}, {"eV": 3.79, "spin": "both", "filling": 0.0, "share_on_the_near_atoms": 0.72, "largest_shares": {"Ga56": 0.23, "Ga84": 0.09, "Ga83": 0.07, "Ga87": 0.06}}], "included_correction_for_periodic_images_eV": 0.11}], "passivated_in_HSE06": [{"charge": "+2", "net_spin_moment_mu_B": 0, "atoms": [{"atom": "F293", "bonds_angstrom": {"Ga56": 2.166}, "iao_charge": -0.44}], "new_bonds_angstrom": {"Ga56–F293": 2.17}, "largest_move_of_a_host_atom_angstrom": {"within 5 Å": 0.28, "beyond": 0.07}, "included_correction_for_periodic_images_eV": 0.44, "near_atoms_angstrom": {"F293": [-0.69, 0.66, -0.45], "Ga87": [1.33, 1.26, 0.24], "Ga83": [-1.2, -1.4, 0.27], "N68": [0.2, -2.41, -0.46], "N73": [2.43, -0.11, -0.47], "N102": [1.07, 1.18, 2.1], "N98": [-1.13, -1.16, 2.13], "Ga86": [1.97, -1.9, 0.17], "Ga56": [-0.69, 0.64, -2.61], "Ga116": [-0.69, 0.64, 2.74], "Ga84": [-2.22, 2.11, 0.28], "N42": [1.09, 1.18, -2.95], "N65": [-2.91, -1.63, -0.48], "N74": [1.53, 2.99, -0.47], "N38": [-1.11, -1.13, -3.02], "Ga53": [0.19, -2.42, -2.41], "N99": [-2.03, 1.91, 2.14]}}, {"charge": "+1", "net_spin_moment_mu_B": 1, "atoms": [{"atom": "F293", "bonds_angstrom": {"Ga56": 2.035, "Ga84": 2.042, "Ga83": 2.05}, "bond_angles_degrees": [117.8, 119.2, 122.1], "iao_charge": -0.42}, {"atom": "Ga87", "bonds_angstrom": {"N102": 1.944, "N74": 1.944, "N73": 1.954}, "bond_angles_degrees": [110.3, 110.6, 112.1], "iao_charge": 0.62, "iao_charge_in_the_clean_stack": 0.86}], "new_bonds_angstrom": {"Ga56–F293": 2.04, "Ga83–F293": 2.05, "Ga84–F293": 2.04}, "largest_move_of_a_host_atom_angstrom": {"within 5 Å": 0.24, "beyond": 0.04}, "hirshfeld_spins": {"Ga87": 0.34, "F293": 0.09, "N102": 0.07, "N73": 0.06}, "hyperfine_couplings_MHz": [{"atom": "Ga87", "isotope": "Ga-69", "isotropic": 1911.4, "principal_values": [1821.0, 1821.5, 2091.6]}, {"atom": "F293", "isotope": "F-19", "isotropic": 1525.1, "principal_values": [1430.8, 1431.0, 1713.4]}, {"atom": "Ga56", "isotope": "Ga-69", "isotropic": 27.6, "principal_values": [19.5, 20.0, 43.1]}, {"atom": "N102", "isotope": "N-14", "isotropic": 29.2, "principal_values": [25.8, 26.1, 35.6]}], "localised_orbitals": [{"eV": 1.91, "spin": "up", "filling": 1.0, "share_on_the_near_atoms": 0.63, "largest_shares": {"Ga87": 0.32, "F293": 0.13, "N102": 0.07, "N73": 0.07}}, {"eV": 3.32, "spin": "down", "filling": 0.0, "share_on_the_near_atoms": 0.51, "largest_shares": {"Ga87": 0.17, "F293": 0.1, "N102": 0.04, "N73": 0.04}}], "included_correction_for_periodic_images_eV": 0.11}, {"charge": "0", "net_spin_moment_mu_B": 0, "atoms": [{"atom": "F293", "bonds_angstrom": {"Ga87": 1.891, "Ga83": 1.898}, "bond_angles_degrees": [159.9], "iao_charge": -0.46}], "new_bonds_angstrom": {"Ga56–Ga84": 2.66, "Ga83–F293": 1.9, "Ga87–F293": 1.89}, "largest_move_of_a_host_atom_angstrom": {"within 5 Å": 0.35, "beyond": 0.1}, "localised_orbitals": [{"eV": 1.28, "spin": "both", "filling": 1.0, "share_on_the_near_atoms": 0.64, "largest_shares": {"Ga84": 0.22, "Ga56": 0.2, "F293": 0.09, "N39": 0.08}}], "included_correction_for_periodic_images_eV": 0.0}], "higher_forms_with_the_passivant": {"charge 0": {"r²SCAN": [{"eV_higher": 0.04, "net_spin_moment_mu_B": 0, "new_bonds_angstrom": {"Ga56–Ga83": 2.63, "Ga84–F293": 1.9, "Ga87–F293": 1.89}}, {"eV_higher": 0.23, "net_spin_moment_mu_B": 0, "new_bonds_angstrom": {"Ga56–F293": 1.92, "Ga83–Ga87": 2.79, "Ga84–F293": 1.93}}]}}, "run_times": ["r²SCAN relaxation in our DFT code, 44 runs (291 to 293 atoms): 60 to 985 s each on 16 vCPUs (AMD EPYC, AMD EPYC 9755, Intel Xeon).", "search of the defect's forms with the learned potential PET-MAD, 6 runs (291 to 293 atoms): 124 to 496 s each on 16 vCPUs (AMD EPYC, Intel Xeon).", "r²SCAN single point with a search for lower states in our DFT code, 4 runs (291 to 292 atoms): 124 to 521 s each on 16 vCPUs (AMD EPYC, Intel Xeon).", "r²SCAN rough single points on the proposed forms in our DFT code, 11 runs (291 to 293 atoms): 47 to 373 s each on 16 vCPUs (AMD EPYC, Intel Xeon).", "relaxations with a learned potential, and not DFT, 18 runs (291 to 293 atoms): 4 to 20 s each on one shared H100.", "HSE06 relaxation in our DFT code, 3 runs (291 to 292 atoms): 520 to 712 s each on 16 vCPUs (AMD EPYC, Intel Xeon).", "HSE06 single point with a search for lower states in our DFT code, 4 runs (292 to 293 atoms): 599 to 1,393 s each on 32 vCPUs (AMD EPYC, Intel Xeon).", "HSE06 relaxation in our DFT code (291 atoms): 441 s on 32 vCPUs (Intel Xeon).", "HSE06 relaxation in our DFT code, 3 runs (291 atoms): 31 to 49 s each on one H200.", "HSE06 single point with a search for lower states in our DFT code, 5 runs (291 atoms): 35 to 50 s each on one H200.", "HISS single point with a search for lower states in our DFT code, 5 runs (291 atoms): 49 to 58 s each on one H200.", "HISS single point with a search for lower states in our DFT code (292 atoms): 620 s on 32 vCPUs (AMD EPYC).", "TASK single point with a search for lower states in our DFT code, 6 runs (291 to 292 atoms): 135 to 406 s each on 16 vCPUs (AMD EPYC, Intel Xeon).", "r²SCAN relaxation in our DFT code, 20 runs (292 to 293 atoms): 12 to 28 s each on one H100.", "r²SCAN single point with a search for lower states in our DFT code, 6 runs (292 to 293 atoms): 12 to 31 s each on one H100.", "HSE06 relaxation in our DFT code, 6 runs (292 to 293 atoms): 17 to 29 s each on one H100.", "HSE06 single point with a search for lower states in our DFT code, 3 runs (292 atoms): 40 to 54 s each on one H100.", "HISS single point with a search for lower states in our DFT code, 3 runs (292 atoms): 54 to 72 s each on one H100.", "TASK single point with a search for lower states in our DFT code, 3 runs (292 atoms): 13 to 28 s each on one H100."]}